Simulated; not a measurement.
{"material": "amorphous SiO₂/largely crystalline HfO₂ with an oxide layer of Te", "family": "dipole layers between amorphous silica and largely crystalline hafnia", "design": {"dopant": "Te", "codopant": null, "share": 50}, "added_cations_1e14_per_cm2": {"Te": 7.26}, "method": "Learned potentials made this structure. NEP89 quenched the two films, and PET-MAD relaxed them, and then, with every mass set to 25 u, melted the middle of the stack at 5000 K, held it at 3200 K for 4.5 ps, cooled it to 1400 K in 9 ps and then to 100 K, and relaxed it. r²SCAN at 500 eV (PAW, Γ point, dipole correction) then relaxed it for up to 12 steps, towards 0.12 eV/Å. Atoms tagged 0 stayed where the potentials put them, and those tagged 2 moved as one body. The undoped stacks' and crystalline oxides' values were calculated beforehand in the DFT code, with the same PAW files. A threshold shift is the vacuum step of a blank, which is the same stack with a layer of HfO₂, less this stack's.", "check_against_measurements": "This method missed its check: for six elements, differences between mean shifts were 0.32 V off, where 0.25 was allowed and predicting no change gives 0.44. That supports a large change's direction, and not its size. The other quantities are unchecked. No measured shift was compared for Te.", "limits": "There is no silicon channel, gate metal or fixed charge, and the layer was put at the interface by hand. The potentials have no explicit long-range electrostatics. PET-MAD's energies favour large dipoles more than r²SCAN's do, so it probably exaggerates differences between layers. The slab's free faces can set its gap. The melt's height is fixed by an assumed volume for each oxide, which the added thickness mostly repeats.", "note": "This is one small glass. Its step scatters from glass to glass by 0.6 to 1.2 V, depending on the layer, so only the mean of many is a prediction. A state's shares are as the DFT code divides it among the atoms, and another division would give other shares.", "zero_of_the_shifts": "The blank only adds HfO₂ to HfO₂, which should shift nothing, yet its vacuum step lies 0.26 ± 0.05 V from that of the stack with no layer, for an unknown cause. So the zero of these shifts is unsure by about that much, and those from the blank were mostly more negative than the measured ones.", "threshold_shift_of_all_cells_V": {"mean": -0.907, "standard_error": 0.072, "cells": 128, "mean_from_the_stack_with_no_layer": -0.642}, "r2SCAN": {"vacuum_step_hafnia_less_silica_eV": 0.042, "slab_gap_eV": 2.312, "highest_filled_state_shares": {"Si": 0.0, "O": 0.95, "Hf": 0.04, "Te": 0.0}, "lowest_empty_state_shares": {"Si": 0.05, "O": 0.45, "Hf": 0.01, "Te": 0.49}, "threshold_shift_V": -1.004, "largest_force_left_eV_per_angstrom": 0.306, "dopants": {"Te": {"effective_coordination_number": 3.3, "oxygen_bond_angstrom": 1.942, "share_of_its_oxygens_on_Si": 0.42, "share_of_its_oxygens_on_Hf": 0.42}}, "Si_O_Si_bridges": 39, "oxygens_on_one_Si": 19, "O_O_bonds": 0}, "structure_from_the_learned_potentials": {"cell_angstrom": [10.5, 10.5, 30.0], "elements": "Si O Si O O Si Si O Si O O O O Si O Si O O O O Si O Si O O Si Si Si O O O O Si O O Si O O O Si O O O Si O Si O O O O O O O Si Si O O O O O O O Si Si Si O Si O O Si O O Hf Hf Hf Hf Hf O O O Hf Hf O Hf Hf O O O O O O Hf O O O O O O Hf Hf O Hf O O O O O O Hf O O O Hf O Hf O Hf Hf O O O O O Hf O Hf O O O O O Hf Hf O Hf Hf O O O O O O O O Te Te O O O O Te O O Te O O O O O O O Te Te Te O O Te O", "tags": "111100101001000000000101111000010101001010100010101100110001111111110011222122222111221121121212111112121112121222121121221212121221122121112122111111111111111111111111", "positions_angstrom": [[7.401, 4.851, 9.074], [5.519, 4.193, 12.843], [2.914, 8.15, 19.988], [6.28, 9.736, 11.916], [0.617, 8.298, 5.741], [5.634, 7.336, 8.422], [6.815, 4.61, 11.933], [6.863, 6.361, 8.871], [7.588, 0.181, 11.926], [8.092, 10.269, 7.817], [0.619, 5.64, 5.877], [5.051, 7.765, 9.882], [3.835, 1.949, 5.251], [0.667, 4.243, 6.707], [4.625, 6.351, 7.596], [8.202, 0.136, 6.223], [4.425, 3.103, 7.492], [7.179, 9.641, 5.411], [0.771, 4.534, 8.305], [8.822, 2.155, 8.451], [4.677, 1.736, 8.331], [6.562, 4.235, 10.348], [8.435, 2.931, 7.085], [4.114, 6.127, 12.061], [8.28, 7.353, 17.452], [8.136, 2.547, 13.492], [4.547, 5.361, 13.435], [1.352, 7.004, 6.337], [7.817, 1.752, 6.1], [5.42, 7.312, 5.249], [9.778, 3.491, 6.385], [8.918, 4.668, 9.58], [3.579, 0.453, 5.894], [3.332, 4.797, 14.292], [2.006, 3.444, 6.274], [3.914, 7.286, 10.99], [9.753, 10.49, 5.742], [1.272, 7.04, 7.97], [2.678, 6.864, 10.105], [5.799, 8.831, 5.816], [2.948, 9.739, 9.569], [2.869, 7.014, 5.788], [10.079, 2.994, 16.122], [7.788, 0.97, 8.866], [6.238, 1.427, 8.655], [0.658, 9.84, 6.239], [7.062, 6.21, 12.063], [2.009, 0.063, 5.684], [0.287, 6.11, 10.318], [0.725, 9.852, 7.848], [8.009, 0.529, 10.387], [8.883, 10.029, 12.686], [3.978, 0.544, 7.472], [3.627, 3.347, 6.096], [1.202, 7.198, 9.578], [1.016, 0.941, 9.907], [5.976, 8.555, 7.409], [4.214, 4.76, 5.498], [7.401, 4.099, 7.608], [5.438, 6.418, 14.359], [0.663, 8.654, 10.051], [3.738, 1.986, 9.701], [8.485, 2.86, 16.474], [0.005, 4.646, 9.72], [10.07, 0.376, 13.496], [0.68, 3.478, 10.635], [1.378, 9.925, 9.331], [7.864, 4.12, 17.22], [4.566, 9.791, 5.333], [4.319, 6.324, 5.993], [8.989, 5.891, 19.656], [8.099, 3.899, 12.607], [6.927, 4.363, 23.219], [9.514, 2.61, 24.317], [4.264, 9.612, 24.31], [2.723, 0.296, 14.009], [9.516, 9.61, 24.315], [8.367, 0.864, 24.743], [5.518, 6.111, 22.734], [2.796, 6.112, 22.93], [1.68, 4.363, 23.221], [5.134, 6.252, 20.596], [6.46, 6.208, 19.128], [0.382, 2.482, 20.445], [9.513, 6.109, 24.317], [5.558, 4.366, 24.694], [6.68, 4.364, 21.092], [9.159, 3.089, 19.629], [0.307, 7.865, 24.683], [8.36, 6.631, 14.517], [1.014, 4.321, 21.179], [1.68, 7.864, 23.214], [2.129, 3.816, 16.724], [8.366, 4.363, 24.745], [4.543, 0.665, 14.861], [0.307, 4.358, 24.691], [4.202, 4.405, 20.361], [4.069, 1.228, 17.637], [2.631, 0.598, 19.049], [0.398, 1.196, 16.51], [1.54, 0.781, 21.005], [6.929, 7.858, 23.215], [7.268, 8.807, 15.295], [2.793, 2.615, 22.934], [2.587, 8.906, 14.67], [2.004, 10.157, 16.981], [6.694, 9.776, 19.078], [0.269, 2.605, 22.735], [5.336, 2.688, 20.659], [8.048, 6.109, 22.923], [3.494, 6.776, 19.25], [5.514, 2.621, 22.734], [6.93, 0.863, 23.216], [2.793, 9.614, 22.922], [0.028, 9.668, 20.545], [5.556, 0.864, 24.682], [8.008, 7.851, 19.462], [5.372, 9.761, 20.597], [8.367, 7.856, 24.743], [9.471, 0.889, 20.802], [8.043, 2.615, 22.929], [3.117, 7.867, 24.741], [1.196, 5.494, 18.88], [4.264, 2.614, 24.32], [1.627, 9.165, 19.356], [1.678, 0.863, 23.216], [1.787, 1.58, 15.102], [3.117, 0.861, 24.741], [4.136, 8.068, 21.164], [0.266, 9.614, 22.73], [5.558, 7.863, 24.686], [7.672, 4.429, 19.184], [8.047, 0.94, 19.341], [3.116, 4.366, 24.751], [4.265, 6.114, 24.319], [0.245, 6.105, 20.595], [5.516, 9.609, 22.727], [7.694, 2.684, 15.031], [4.636, 9.015, 16.586], [9.142, 9.602, 19.031], [0.273, 6.108, 22.737], [9.556, 7.916, 20.844], [0.307, 0.858, 24.689], [8.04, 9.61, 22.933], [1.499, 4.625, 15.151], [6.869, 7.487, 13.588], [1.656, 7.597, 21.067], [6.563, 2.56, 19.105], [0.65, 1.174, 18.536], [2.236, 2.861, 19.308], [8.899, 8.021, 15.864], [9.637, 1.949, 13.347], [3.589, 0.742, 12.103], [2.766, 8.491, 16.503], [4.187, 1.04, 20.448], [3.854, 8.662, 11.873], [1.021, 0.226, 12.804], [3.879, 9.381, 19.206], [8.52, 1.433, 17.315], [6.68, 7.94, 21.052], [6.709, 0.91, 21.103], [2.803, 4.554, 18.569], [4.547, 10.136, 10.854], [2.106, 2.139, 10.888], [1.288, 6.354, 15.718], [7.141, 1.513, 12.724], [5.308, 0.343, 16.549], [10.048, 10.472, 15.079]]}, "structure_after_r2SCAN": {"cell_angstrom": [10.5, 10.5, 30.0], "elements": "Si O Si O O Si Si O Si O O O O Si O Si O O O O Si O Si O O Si Si Si O O O O Si O O Si O O O Si O O O Si O Si O O O O O O O Si Si O O O O O O O Si Si Si O Si O O Si O O Hf Hf Hf Hf Hf O O O Hf Hf O Hf Hf O O O O O O Hf O O O O O O Hf Hf O Hf O O O O O O Hf O O O Hf O Hf O Hf Hf O O O O O Hf O Hf O O O O O Hf Hf O Hf Hf O O O O O O O O Te Te O O O O Te O O Te O O O O O O O Te Te Te O O Te O", "tags": "111100101001000000000101111000010101001010100010101100110001111111110011222122222111221121121212111112121112121222121121221212121221122121112122111111111111111111111111", "positions_angstrom": [[7.412, 4.844, 9.072], [5.661, 4.203, 12.854], [3.906, 7.972, 19.604], [6.425, 9.544, 11.753], [0.617, 8.298, 5.741], [5.634, 7.336, 8.422], [6.92, 4.449, 11.838], [6.863, 6.361, 8.871], [7.747, -0.032, 11.854], [8.092, 10.269, 7.817], [0.619, 5.64, 5.877], [5.047, 7.806, 9.847], [3.835, 1.949, 5.251], [0.667, 4.243, 6.707], [4.625, 6.351, 7.596], [8.202, 0.136, 6.223], [4.425, 3.103, 7.492], [7.179, 9.641, 5.411], [0.771, 4.534, 8.305], [8.822, 2.155, 8.451], [4.677, 1.736, 8.331], [6.548, 4.121, 10.261], [8.435, 2.931, 7.085], [4.355, 6.168, 12.001], [9.382, 7.036, 17.141], [8.425, 2.316, 13.292], [4.85, 5.514, 13.419], [1.352, 7.004, 6.337], [7.817, 1.752, 6.1], [5.42, 7.312, 5.249], [9.778, 3.491, 6.385], [8.937, 4.659, 9.569], [3.579, 0.453, 5.894], [3.655, 5.273, 14.433], [2.006, 3.444, 6.274], [3.96, 7.318, 10.998], [9.753, 10.49, 5.742], [1.272, 7.04, 7.97], [2.694, 6.866, 10.166], [5.799, 8.831, 5.816], [2.979, 9.757, 9.571], [2.869, 7.014, 5.788], [10.814, 2.825, 15.645], [7.788, 0.97, 8.866], [6.238, 1.427, 8.655], [0.658, 9.84, 6.239], [7.36, 5.993, 11.87], [2.009, 0.063, 5.684], [0.314, 6.09, 10.321], [0.725, 9.852, 7.848], [8.069, 0.531, 10.362], [9.143, 9.821, 12.435], [3.978, 0.544, 7.472], [3.627, 3.347, 6.096], [1.226, 7.186, 9.59], [1.014, 0.955, 9.814], [5.976, 8.555, 7.409], [4.214, 4.76, 5.498], [7.401, 4.099, 7.608], [5.935, 6.516, 14.16], [0.696, 8.649, 10.041], [3.725, 1.976, 9.686], [9.252, 2.744, 16.151], [0.029, 4.618, 9.735], [10.37, 0.193, 13.162], [0.747, 3.454, 10.629], [1.411, 9.922, 9.32], [8.784, 4.043, 16.918], [4.566, 9.791, 5.333], [4.319, 6.324, 5.993], [9.954, 5.686, 19.399], [8.182, 3.588, 12.35], [7.899, 4.196, 22.867], [10.486, 2.443, 23.966], [5.236, 9.445, 23.959], [3.017, -0.157, 13.782], [10.489, 9.442, 23.963], [9.34, 0.696, 24.391], [6.49, 5.944, 22.383], [3.768, 5.945, 22.578], [2.652, 4.196, 22.87], [6.111, 6.078, 20.24], [7.439, 6.055, 18.782], [1.323, 2.324, 20.119], [10.486, 5.942, 23.965], [6.53, 4.198, 24.342], [7.596, 4.22, 20.734], [10.099, 2.882, 19.294], [1.28, 7.698, 24.332], [8.941, 6.198, 14.117], [1.967, 4.154, 20.822], [2.653, 7.696, 22.862], [2.671, 3.721, 16.471], [9.338, 4.196, 24.394], [4.953, -0.067, 14.438], [1.279, 4.191, 24.34], [5.134, 4.23, 19.913], [4.671, 0.792, 17.066], [3.586, 0.441, 18.789], [1.014, 0.886, 16.239], [2.502, 0.607, 20.656], [7.902, 7.691, 22.864], [8.011, 8.287, 15.111], [3.766, 2.448, 22.582], [2.853, 8.296, 14.193], [2.329, 9.688, 16.255], [7.68, 9.552, 18.759], [1.241, 2.438, 22.384], [6.296, 2.537, 20.313], [9.02, 5.942, 22.572], [4.479, 6.595, 18.878], [6.487, 2.454, 22.382], [7.903, 0.696, 22.864], [3.765, 9.446, 22.57], [1.014, 9.488, 20.161], [6.529, 0.697, 24.331], [8.979, 7.69, 19.087], [6.361, 9.563, 20.269], [9.34, 7.688, 24.391], [10.435, 0.692, 20.472], [9.015, 2.447, 22.577], [4.089, 7.699, 24.389], [2.19, 5.39, 18.569], [5.236, 2.447, 23.968], [2.619, 8.992, 18.896], [2.65, 0.695, 22.864], [2.359, 1.34, 14.799], [4.089, 0.694, 24.39], [5.109, 7.872, 20.814], [1.238, 9.447, 22.378], [6.53, 7.696, 24.335], [8.637, 4.278, 18.881], [8.992, 0.76, 19.046], [4.089, 4.199, 24.399], [5.238, 5.946, 23.968], [1.218, 5.957, 20.267], [6.488, 9.441, 22.375], [8.257, 2.545, 14.87], [4.852, 8.422, 16.285], [10.127, 9.459, 18.64], [1.245, 5.941, 22.385], [10.522, 7.768, 20.459], [1.28, 0.691, 24.338], [9.012, 9.443, 22.582], [1.864, 4.27, 14.902], [7.504, 7.309, 13.378], [2.617, 7.5, 20.691], [7.511, 2.391, 18.763], [1.592, 0.975, 18.186], [3.163, 2.701, 18.954], [9.785, 7.467, 15.413], [9.914, 1.755, 12.947], [3.861, 0.751, 12.065], [2.987, 7.953, 16.023], [5.154, 0.906, 20.06], [3.894, 8.728, 11.826], [1.332, 0.092, 12.437], [4.868, 9.243, 18.906], [9.43, 1.318, 16.988], [7.654, 7.76, 20.698], [7.666, 0.742, 20.744], [3.728, 4.38, 18.197], [4.683, 10.13, 10.784], [2.082, 2.033, 10.927], [1.016, 5.855, 15.422], [7.351, 1.19, 12.832], [5.751, -0.374, 16.087], [10.52, 10.316, 14.721]]}, "run_times": ["melt and quench of 2 cells with the learned potential PET-MAD, 64 runs (168 atoms): 2,813 to 6,024 s each on 4 vCPUs (AMD EPYC, Intel Xeon).", "r²SCAN relaxation, 128 runs (168 atoms): 122 to 810 s each on 16 vCPUs (AMD EPYC, Intel Xeon).", "HSE06 single point, 4 runs (168 atoms): 427 to 714 s each on 16 vCPUs (AMD EPYC, Intel Xeon)."]}